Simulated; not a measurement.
{"formula": "Rh5PdAl4", "space_group": "P4/mmm", "property": "relaxed structure and formation energy", "method": {"name": "r²SCAN", "program": "dft", "known_error": "On alloys and other crystals with few anions or none in our tests, it missed measured formation enthalpies by 0.05 eV per atom and volumes by 1.5% on average. Its competing phases and elements may have used any of our builds. Put on one zero, their energies agreed within 0.13 meV per atom in nine of ten, but about one magnetic run in fifty ended in another state."}, "notes": ["A learned potential took the relaxation's first steps, and DFT finished it. No distortion of lower symmetry was looked for, except any that an order of spins or orbitals brings, so the crystal may be unstable against one.", "The hull is built from a list of measured and predicted phases of these elements, in the same method. Most of those were relaxed by a learned potential and then loosely by DFT, which in a few left the potential's cell as it was.", "In our tests the cohesive energies of 22 transition metals missed by 0.4 eV per atom on average, and a compound carries its elements' errors in proportion.", "The states at the Fermi level are averaged over about 0.1 eV.", "A label such as Rh1 counts that element's sites, in the structure's order.", "The formation energy is relative to fcc Rh, fcc Pd (ferromagnetic in r²SCAN, unlike the real metal; the moments lower that metal by about 10 meV per Pd atom) and fcc Al.", "Our list of phases has no other structure of this formula, so none was compared."], "values": {"formation_energy_eV_per_atom": -0.91, "energy_above_hull_meV_per_atom": 33, "cohesive_energy_eV_per_atom": 5.48, "band_gap_eV": 0.0, "states_at_fermi_level_per_eV_per_atom": 0.48, "unenhanced_sommerfeld_coefficient_mJ_per_K2_per_mol_of_atoms": 1.13, "density_g_per_cm3": 8.96, "volume_Å3_per_atom": 13.5, "magnetic_order": "none", "dimensions_of_bonding": 3, "is_polar": false, "nearest_neighbours_Å": {"Rh–Al": 2.49, "Rh–Pd": 2.79}, "neighbours": {"Rh1": "8 Al at 2.58 Å and 6 Rh (4 at 2.95 and 2 at 2.97 Å)", "Rh2": "8 Al (4 at 2.54 and 4 at 2.62 Å) and 6 Rh (5 at 2.95 and 1 at 2.97 Å)", "Rh3": "4 Al at 2.49 Å, 4 Pd at 2.79 Å and 5 Rh at 2.95 Å", "Pd": "8 Rh at 2.79 Å and 4 Pd at 2.95 Å", "Al1": "8 Rh (4 at 2.54 and 4 at 2.58 Å) and 6 Al (4 at 2.95, 1 at 3.03 and 1 at 3.04 Å)", "Al2": "8 Rh (4 at 2.49 and 4 at 2.62 Å) and 4 Al at 2.95 Å"}, "shortest_distances_of_other_pairs_Å": {"Pd–Al": 3.23}, "lowest_mixture_of_other_formulas": [{"formula": "RhAl", "space_group": "Pm-3m", "share_of_atoms": 0.723, "formation_energy_eV_per_atom": -1.167, "structure_is_from": "the Materials Project"}, {"formula": "Pd13Al5", "space_group": "C2/m", "share_of_atoms": 0.139, "formation_energy_eV_per_atom": -0.714, "structure_is_by_analogy": true}, {"formula": "Rh", "share_of_atoms": 0.139}], "energy_above_that_mixture_meV_per_atom": 33}, "structure": {"cell": {"a": 2.946, "c": 15.564}, "sites": [["Rh", "1a", 0, 0, 0], ["Rh", "2g", 0, 0, 0.191], ["Rh", "2g", 0, 0, 0.3804], ["Pd", "1d", 0.5, 0.5, 0.5], ["Al", "2h", 0.5, 0.5, 0.0973], ["Al", "2h", 0.5, 0.5, 0.2927]], "relaxed_in": "r²SCAN", "before_relaxation": {"source": "a calculated one from the Alexandria database", "space_group": "P4/mmm", "cell": {"a": 2.975, "c": 15.665}, "sites": [["Rh", "1a", 0, 0, 0], ["Rh", "2g", 0, 0, 0.191], ["Rh", "2g", 0, 0, 0.3807], ["Pd", "1d", 0.5, 0.5, 0.5], ["Al", "2h", 0.5, 0.5, 0.0974], ["Al", "2h", 0.5, 0.5, 0.2936]]}}, "notes_on_the_results": {"notes": ["No lower state came from starting with parallel or opposed spins."]}, "run_times": {"relaxation_and_ground_state": ["The learned potential PET-MAD, first guess at the structure, which DFT may not use (10 atoms): 10 s on 4 vCPUs (AMD EPYC).", "r²SCAN single point, 7 runs (10 atoms): from 10 s (288 k-points, light settings) to 24 s (288 k-points, spin-polarised, light settings) on 4 vCPUs (AMD EPYC), summing to 2.0 min.", "r²SCAN single point, 4 runs (20 atoms, 144 k-points, spin-polarised, light settings): 10 to 17 s each on 16 vCPUs (AMD EPYC), summing to 55 s.", "r²SCAN relaxation (10 atoms, 324 k-points, 5 steps): 9 s on 16 vCPUs (AMD EPYC).", "r²SCAN single point with band energies (10 atoms, 507 k-points, bands at 169 k-points): 11 s on 16 vCPUs (AMD EPYC).", "Together these used 29 vCPU-minutes."]}}